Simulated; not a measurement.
{"material": "amorphous W₆₀Zr₂₄B₁₆", "family": "amorphous metals", "design": {"base": "W", "second": "Zr", "second_percent": 24, "third": "B", "third_percent": 16, "fourth": null, "fourth_percent": 0}, "nominal_atomic_percent": {"B": 16.0, "W": 60.0, "Zr": 24.0}, "method": "The learned potential PET-MAD-S 1.6 cooled 6 melts of about 100 atoms (starting temperature 4500 K) at 120 K/ps, with its pressure corrected to DFT's, to 45% of their starting temperature, and then to 300 K in a few ps. r²SCAN then relaxed each glass's atoms and volume at 0 K. So fast a quench leaves more disorder than a real glass has, and the composition may really crystallise or unmix. VASP then calculated the cells in r²SCAN at one k-point, without spin. A cell counts as relaxed if no force is over 0.15 eV/Å. A learned potential proposes how the ions follow a strain, and directions in which it slides are pinned. That can leave one cell's modulus a fifth too high. The moduli are Voigt's averages, an upper bound. Neighbours are counted within the mean of their solid-angle shells (but within 0.4 Å of the sum of their covalent radii for a pair of B or P with B, Si, P or Ge), and their means are over the atoms. The mean bond length averages each kind of bond's median. In the list of neighbours alone, the pairs of Zr with any metal are instead counted up to the first minimum in each pair's radial distribution function, pooled over our metallic glasses: 4.02 Å for W–Zr and 4.18 Å for Zr–Zr. Those minima are broad, and cutoffs that were 0.1 Å shorter would lower the count around Zr by 2%. The longest of those pairs needn't touch. The solid-angle shells leave out a large atom's furthest neighbours, so the mean coordination number is under this list's average of 12.9, and the mean bond length is shorter than it would be over this list's pairs. Counts up to those minima weren't in the check against measurements. The formation energy is from the elements' crystals and molecules, whose runs had their own cutoff and k-meshes, with no correction.", "check_against_measurements": {"summary": "Against measurements on amorphous metals, this method's mean error, and its root-mean-square error in a change, were: density 3% high and 9% (31 cases); Young's modulus 9% low and 17% (58 cases, and 2 with no value). Over amorphous materials of all sorts, they were 1% high and 2% for 50 bond lengths, and 1% high and 13% for 53 coordination numbers. No formation energy or thermal conductivity was compared. Magnetisations were compared almost only for alloys rich in Fe, Co and Ni. The spins start parallel, so a dilute alloy can keep a moment here and really be no ferromagnet, as Co₄₅Y₅₅ did, with 0.12 T.", "properties": {"density": {"bar": "missed, with an error in a change of 9%, against a bar of 5.5% and 80% for predicting no change", "least_change_taken_as_resolved": "10%"}, "Young's modulus": {"bar": "missed, with an error in a change of 17% (20% among films), against a bar of 11% and 81% for predicting no change", "least_change_taken_as_resolved": "22%"}}}, "density_g_per_cm3": {"mean": 13.624, "standard_error": 0.029, "cells": 6}, "youngs_modulus_gpa": null, "mean_coordination": {"mean": 12.187, "standard_error": 0.048, "cells": 6}, "mean_bond_length_angstrom": {"mean": 2.866, "standard_error": 0.005, "cells": 6}, "formation_energy_ev_per_atom": {"mean": 0.146, "standard_error": 0.007, "cells": 6}, "reuss_lower_bound_on_youngs_modulus_gpa": null, "neighbours": {"B": {"B": {"number": 0.312, "median_distance_angstrom": 1.799}, "W": {"number": 5.573, "median_distance_angstrom": 2.349}, "Zr": {"number": 2.406, "median_distance_angstrom": 2.579}}, "W": {"B": {"number": 1.486, "median_distance_angstrom": 2.349}, "W": {"number": 7.617, "median_distance_angstrom": 2.857}, "Zr": {"number": 3.95, "median_distance_angstrom": 3.135}}, "Zr": {"B": {"number": 1.604, "median_distance_angstrom": 2.579}, "W": {"number": 9.875, "median_distance_angstrom": 3.135}, "Zr": {"number": 4.139, "median_distance_angstrom": 3.274}}}, "notes_on_the_results": {"why_null": "Values of youngs_modulus_gpa and reuss_lower_bound_on_youngs_modulus_gpa that aren't known to be sound are left out."}, "run_times": ["melt and quench on the learned potential PET-MAD-S 1.6 (with VASP's single points, to correct its pressure), 6 runs (100 atoms): 7,266 to 7,368 s each on 4 vCPUs (AMD EPYC).", "r²SCAN relaxation in VASP, 6 runs (100 atoms): 1,540 to 4,727 s each on 16 vCPUs (AMD EPYC, Intel Xeon).", "r²SCAN elastic constants in VASP, 6 runs (100 atoms): 1,726 to 3,245 s each on 16 vCPUs (AMD EPYC, Intel Xeon)."]}